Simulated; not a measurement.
{"formula": "V4SiTe8", "space_group": "F-43m", "property": "plasma frequency and Fermi velocity", "method": {"name": "r²SCAN+rVV10", "program": "The DFT code and BoltzTraP2 26.3.1", "known_error": "In our tests on 28 metals, its plasma frequencies missed the measured ones by 13% in the median and were mostly too high, most of all in the magnets Fe and FeSn, at 1.7 and 2.6 times the measured."}, "notes": ["BoltzTraP2 interpolated the bands from 72 irreducible k-points. The sums over the Fermi surface are at 300 K, without spin–orbit coupling. The plasma frequency is Drude's, unscreened. All electrons are taken to have one mean free path λ, which isn't calculated. Correlations that make electrons heavier are left out.", "These are the figures of the magnetic order that is given, and can change much with that order.", "The remaining notes are on the crystal's structure and ground state.", "r²SCAN+rVV10 can give a metal moments that are too large, or that the real one lacks, and can choose the wrong order."], "structure": {"cell": {"a": 11.057}, "sites": [["V", "16e", 0.3916, 0.3916, 0.3916], ["Si", "4a", 0, 0, 0], ["Te", "16e", 0.1356, 0.1356, 0.1356], ["Te", "16e", 0.6307, 0.6307, 0.6307]], "relaxed_in": "r²SCAN+rVV10", "starting_structure": "a calculated one, made by putting other elements into a structure from the Materials Project or the Crystallography Open Database and relaxing it with the learned potential PET-OMat"}, "values": {"plasma_frequency_eV": 1.23, "rms_fermi_velocity_1e5_m_per_s": 1.34, "resistivity_times_mean_free_path_1e-16_ohm_m2": 90.4, "spin_polarisation_of_current_percent": -68}, "ground_state": {"method": "r²SCAN+rVV10", "program": "dft", "energy_above_hull_meV_per_atom": 71, "magnetic_order": "ferromagnetic"}, "notes_on_the_results": {"notes": ["The mean plasma frequency is 0.49 eV for the majority spin and 1.12 eV for the minority spin, which add in squares. In these sums the two spins have 0.81 and 0.03 states per eV and atom, with root-mean-square velocities of 0.54 and 6.91 × 10⁵ m/s. With one relaxation time, the current's spin polarisation is 68%, in favour of the minority spin."]}, "run_times": {"this_property": ["r²SCAN+rVV10 single point with band energies, 5 runs (13 atoms, 8×8×8 k-mesh, spin-polarised): from 29 s (bands at 16 k-points) to 1.8 min (bands at 320 k-points) on 16 vCPUs (AMD EPYC), summing to 5.4 min.", "BoltzTraP2, band interpolation and Boltzmann transport, 3 runs (13 atoms, 7 bands): from 5 s (16 irreducible k-points) to 5 s (72 irreducible k-points) on 4 vCPUs (AMD EPYC), summing to 15 s.", "Together these used 88 vCPU-minutes."]}}